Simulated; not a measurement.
{"formula": "Np2Tc3Ge4", "space_group": "P2_1/c", "property": "relaxed structure and formation energy", "method": {"name": "r²SCAN", "program": "dft", "known_error": "On compounds of Pa to Cm in our tests, with or without rVV10, it missed over 50 measured formation enthalpies by 0.07 to 0.08 eV per atom and 147 volumes by 2.2% on average. Its competing phases and elements may have used any of our builds. Put on one zero, their energies agreed within 0.13 meV per atom in nine of ten, but about one magnetic run in fifty ended in another state."}, "notes": ["A learned potential took the relaxation's first steps, and DFT finished it. No distortion of lower symmetry was looked for, except any that an order of spins or orbitals brings, so the crystal may be unstable against one.", "The values with spin–orbit coupling rest on a further run, with no atom moved and the spins started along c. All the others leave it out. With Pa to Cm we haven't tested the coupling's effect on the formation energy against measurement, and it can differ much between functionals and between programs.", "The hull is built from a list of measured and predicted phases of these elements, in the same method. Most of those were relaxed by a learned potential and then loosely by DFT, which in a few left the potential's cell as it was.", "In our tests the cohesive energies of 22 transition metals missed by 0.4 eV per atom on average, and a compound carries its elements' errors in proportion.", "In our tests the cohesive energies of Th to Cm missed by up to 1 eV per atom.", "The density takes Tc's mass number as 98.", "The states at the Fermi level are averaged over about 0.1 eV.", "A label such as Tc1 counts that element's sites, in the structure's order.", "The formation energy is relative to α-Np, hcp Tc and diamond Ge.", "Our list of phases has no other structure of this formula, so none was compared.", "A partly filled 5f shell has several states in r²SCAN, and a calculation can end in one that is up to 0.1 eV per atom above the lowest, with another gap and another ranking of the magnetic orders. In our tests, r²SCAN's volumes for metals with moments on uranium, plutonium or americium ran from 6% too small to 15% too large.", "The moments on neptunium are the spins alone, without the orbital moment, which opposes the spin and is usually as large or larger. The real moments on neptunium, and their order, may be quite different, and in many such metals they vanish.", "DFT can miss strong correlation in the 5f bands of neptunium, so the real states at the Fermi level may be quite different.", "r²SCAN can give a metal moments that are too large, or that the real one lacks, and can choose the wrong order."], "caution": "Some of these results are doubtful; see the notes after them.", "values": {"formation_energy_eV_per_atom": -0.493, "energy_above_hull_meV_per_atom": 0, "cohesive_energy_eV_per_atom": 5.27, "band_gap_eV": 0.0, "states_at_fermi_level_per_eV_per_atom": 0.57, "unenhanced_sommerfeld_coefficient_mJ_per_K2_per_mol_of_atoms": 1.34, "density_g_per_cm3": 10.91, "volume_Å3_per_atom": 17.9, "magnetic_order": "ferromagnetic", "kind_of_order_is_decided_in_this_method": false, "net_moment_μB_per_formula_unit": 6.76, "formation_energy_with_spin_orbit_eV_per_atom": -0.475, "band_gap_with_spin_orbit_eV": 0.0, "states_at_fermi_level_with_spin_orbit_per_eV_per_atom": 0.64, "dimensions_of_bonding": 3, "is_polar": false, "nearest_neighbours_Å": {"Tc–Ge": 2.52, "Np–Tc": 2.96}, "neighbours": {"Np": "5 Tc at 2.96 to 3.55 Å, 8 Ge at 2.97 to 3.16 Å and 1 Np at 3.55 Å", "Tc1": "6 Ge (4 at 2.58 and 2 at 2.64 Å), 2 Tc at 3.13 Å and 4 Np (2 at 3.36 and 2 at 3.41 Å)", "Tc2": "5 Ge at 2.52 to 2.56 Å, 2 Np at 2.96 and 3.03 Å and 3 Tc (2 at 2.97 and 1 at 3.13 Å)", "Ge1": "4 Tc (1 at 2.54, 1 at 2.55 and 2 at 2.58 Å), 2 Ge at 2.89 Å and 4 Np at 3.10 to 3.16 Å", "Ge2": "4 Tc at 2.52 to 2.64 Å, 1 Ge at 2.97 Å and 4 Np (2 at 2.97, 1 at 3.04 and 1 at 3.05 Å)"}, "lowest_mixture_of_other_formulas": [{"formula": "Np4Tc7Ge6", "space_group": "Im-3m", "share_of_atoms": 0.67, "formation_energy_eV_per_atom": -0.455, "structure_is_by_analogy": true}, {"formula": "Np3Ge5", "space_group": "Fdd2", "share_of_atoms": 0.172, "formation_energy_eV_per_atom": -0.582, "structure_is_by_analogy": true}, {"formula": "Tc4Ge7", "space_group": "P-4c2", "share_of_atoms": 0.158, "formation_energy_eV_per_atom": -0.219, "structure_is_by_analogy": true}], "energy_above_that_mixture_meV_per_atom": -53}, "structure": {"cell": {"a": 6.957, "b": 8.268, "c": 5.771, "beta": 103.91}, "sites": [["Np", "4e", 0.2531, 0.0579, 0.5783], ["Tc", "2a", 0, 0, 0], ["Tc", "4e", 0.3879, 0.7079, 0.6147], ["Ge", "4e", 0.0809, 0.7504, 0.2742], ["Ge", "4e", 0.3724, 0.0966, 0.1199]], "relaxed_in": "r²SCAN", "before_relaxation": {"source": "a calculated one from the Materials Project", "left_out_as_compressed": true, "compared_with": "the relaxed cell, which is over 3% larger"}}, "notes_on_the_results": {"notes": ["The relaxed crystal is itself among the listed phases, one from the Materials Project, and the Materials Project or the COD lists a sample in its space group.", "Technetium and neptunium have no stable isotopes, so this crystal is radioactive.", "The magnetic order is undecided, since the lowest states are too close to rank with confidence."]}, "run_times": {"relaxation_and_ground_state": ["r²SCAN single point (18 atoms, 36 k-points, spin-polarised): 3.3 min on 4 vCPUs (AMD EPYC).", "r²SCAN single point, 20 runs (spin-polarised): from 98 s (36 atoms, 60 k-points, light settings) to 39 min (36 atoms, 192 k-points) on 16 vCPUs (AMD EPYC), summing to 2.5 h.", "r²SCAN single point, 2 runs (spin-polarised): 17 min (36 atoms, 54 k-points, light settings) and 2.6 h (72 atoms, 96 k-points) on 32 vCPUs (AMD EPYC).", "r²SCAN relaxation, 2 runs (spin-polarised): 13 min (18 atoms, 120 k-points, 8 steps) and 28 min (36 atoms, 60 k-points, 6 steps) on 16 vCPUs (AMD EPYC).", "r²SCAN relaxation, unfinished (72 atoms, 40 k-points, spin-polarised): 7.7 h on 16 vCPUs (AMD EPYC).", "r²SCAN single point with band energies (18 atoms, 384 k-points, bands at 234 k-points, spin-polarised): 5.8 min on 16 vCPUs (AMD EPYC).", "r²SCAN single point with density of states (18 atoms, 60 k-points, 480-point k-mesh for the density of states, spin-polarised): 2.1 min on 16 vCPUs (AMD EPYC).", "r²SCAN+SOC single point with density of states (18 atoms, 60 k-points, 480-point k-mesh for the density of states): 23 min on 16 vCPUs (AMD EPYC).", "Together these used 276 vCPU-hours."]}}